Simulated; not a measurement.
{"formula": "LaNbO4", "space_group": "I4_1/a", "property": "electronic permittivity and Born charges", "method": {"name": "HSE06 perturbation theory, with the ions held, on the structure from r²SCAN", "program": "dft", "known_error": "In our tests of HSE06 on 19 crystals without moments, the electronic permittivity was typically 2% from the measured one, and at worst 35% too low."}, "notes": ["The indices and the reflectance, at normal incidence, hold well below the gap and above the vibrations, and the polarisability is by Clausius and Mossotti's relation. A single permittivity is a mean over directions, and the single index and the reflectance follow from the mean electronic permittivity. The principal indices are listed lowest first, and the birefringence is their spread.", "Tensors have x along a and y in the plane of a and b, and a Born tensor is that of the atom at its site's listed position, with a row for each direction of the field.", "The structure's stability wasn't tested in HSE06.", "The remaining notes are on the crystal's structure and ground state.", "In a wide-gap oxide of Ti, V, Nb, Ta, Mo or W, the gap in r²SCAN is typically 0 to 15% below the measured edge of absorption, by our tests."], "values": {"electronic_permittivity": 4.06, "refractive_index": 2.01, "principal_refractive_indices": [1.985, 2.028, 2.028], "birefringence": 0.043, "reflectance_below_the_gap": 0.113, "electronic_polarisability_Å3_per_formula_unit": 10.2, "electronic_permittivity_tensor": [[4.11, 0, 0], [0, 4.11, 0], [0, 0, 3.94]], "born_charges_e": [{"site": "La", "mean": 4.53, "tensor": [[4.6, -0.22, 0], [0.22, 4.6, 0], [0, 0, 4.38]]}, {"site": "Nb", "mean": 5.15, "tensor": [[5.27, 0.24, 0], [-0.24, 5.27, 0], [0, 0, 4.91]]}, {"site": "O", "mean": -2.42, "tensor": [[-2.16, 0.92, -0.4], [0.94, -2.77, 0.91], [-0.31, 0.95, -2.32]]}]}, "measured": ["Measured on LaNbO4 (C2/c): refractive index 2.2 (at 589 nm, greatest principal value).", "Measured on LaNbO4 (C2/c): refractive index 2.087 (at 589 nm, least principal value)."], "structure": {"origin_choice": 2, "cell": {"a": 5.406, "c": 11.625}, "sites": [["La", "4a", 0, 0.25, 0.125], ["Nb", "4b", 0, 0.25, 0.625], ["O", "16f", 0.1609, 0.0067, 0.7109]], "relaxed_in": "r²SCAN", "starting_structure": "a calculated one from the Materials Project"}, "ground_state": {"method": "r²SCAN", "program": "dft", "energy_above_hull_meV_per_atom": 0, "magnetic_order": "none"}, "run_times": {"this_property": ["HSE06 single point (12 atoms, 16 k-points): 14 s on 16 vCPUs (Intel Xeon).", "HSE06 DFPT permittivity and Born charges with their ground state (12 atoms, 16 k-points): 1.8 min on 16 vCPUs (AMD EPYC).", "Together these used 32 vCPU-minutes."]}}